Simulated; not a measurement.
{"formula": "K2PaNpO6", "space_group": "Fm-3m", "property": "electric field gradients and quadrupole couplings", "method": {"name": "r²SCAN", "program": "dft", "known_error": "In our tests on 74 crystals, none a known magnet or with a U, 83 quadrupole couplings lay typically 10% from the measured ones, but small ones can be far off, and in four salts with nearly degenerate d orbitals Fe's Mössbauer splittings were mostly 1.6 to 3 times too large."}, "notes": ["The gradients are for atoms at rest. Vzz is the tensor's principal value of largest size. A coupling is the size of eQVzz/h, for the isotope's tabulated quadrupole moment Q (Stone, IAEA, INDC(NDS)-0833, 2021).", "Spin–orbit coupling is left out, which can move the gradients at and beside Pa and Np. In our tests it moved some heavy elements' by next to nothing, and Bi's in Bi₂Se₃ by over half.", "The gradients are those of the magnetic state, whose order, uneven filling of the orbitals or slight distortion can give a site a gradient or an asymmetry that the structure's symmetry forbids. Where it makes a site's atoms differ, the largest is given. An NQR line leaves out the hyperfine field of that order, which would split it.", "The remaining notes are on the crystal's structure and ground state.", "Few compounds of Pa have been made, so a missing competing phase is likelier than usual.", "A partly filled 5f shell has several states in r²SCAN, and a calculation can end in one that is up to 0.1 eV per atom above the lowest, with another gap and another ranking of the magnetic orders.", "The ground state's moments on neptunium are the spins alone, without the orbital moments that spin–orbit coupling brings. The real moments on neptunium, and their order, may be quite different, or they may vanish.", "r²SCAN puts the filled 5f levels of neptunium too high and the empty ones too low, so the real gap may be much wider than r²SCAN's, as it was by 1.5 to 2 eV in our tests of three dioxides.", "With spin–orbit coupling a gap in r²SCAN is usually too narrow, so it needn't be nearer the real one than the gap without.", "r²SCAN can choose the wrong magnetic order, or give one to a crystal that really has none."], "caution": "The crystal's structure or ground state is in some doubt; see the notes after the results.", "values": {"sites": {"K": {"Vzz_1e21_V_per_m2": 0.074, "asymmetry": 0.0, "isotope": "39K", "quadrupole_coupling_size_MHz": 0.108, "highest_NQR_line_MHz": 0.054}, "Pa": {"Vzz_1e21_V_per_m2": null}, "Np": {"Vzz_1e21_V_per_m2": null}, "O": {"Vzz_1e21_V_per_m2": 1.31, "asymmetry": 0.54, "Vzz_axis": "along its bonds to Np and Pa", "isotope": "17O", "quadrupole_coupling_size_MHz": 0.81, "highest_NQR_line_MHz": 0.231}}}, "structure": {"cell": {"a": 8.634}, "sites": [["K", "8c", 0.25, 0.25, 0.25], ["Pa", "4a", 0, 0, 0], ["Np", "4b", 0.5, 0.5, 0.5], ["O", "24e", 0.2517, 0, 0]], "relaxed_in": "r²SCAN", "starting_structure": "a calculated one from the Alexandria database"}, "ground_state": {"method": "r²SCAN", "program": "dft", "energy_above_hull_meV_per_atom": 19, "magnetic_order": "ferromagnetic", "kind_of_order_is_decided_in_this_method": false}, "notes_on_the_results": {"notes": ["In 10²¹ V/m², Vzz comes out as +2.85 (asymmetry 0.00) at Pa and +8.05 (asymmetry 0.00) at Np. That isn't given as a value, since the f shell may be partly filled, and this calculation can't be relied on for which of its orbitals are filled.", "By Löwdin's projections, O's p orbital along the axis of Vzz holds 1.53 electrons, and the two across it 1.66 each on average. These counts move charge from anions to cations, so they compare only between sites with like neighbours, and to about 0.03 electron. In our tests an imbalance of under 0.2 electron followed the gradient poorly.", "The remaining notes are on the crystal's structure and ground state.", "The magnetic order is undecided, since the lowest states are too close to rank with confidence.", "The gap depends on the order: in r²SCAN and on the same k-points, another state, with opposed spins and no net moment, has a gap that is 0.17 eV wider.", "A distortion to a lower symmetry strains the crystal by up to 0.5%, which is averaged out in the structure that is given."]}, "run_times": {"this_property": ["r²SCAN single point with electric field gradients (10 atoms, 6×6×6 k-mesh, spin-polarised): 69 s on 4 vCPUs (Intel Xeon).", "r²SCAN single point (10 atoms, 6×6×6 k-mesh, spin-polarised): 64 s on 4 vCPUs (Intel Xeon).", "Together these used 8.9 vCPU-minutes."]}}